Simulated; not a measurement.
{"material": "amorphous La₀.₈Dy₀.₂O₁.₅ on GaN", "family": "amorphous insulators on GaN and silicon carbide", "design": {"channel": "GaN", "host": "La", "guest": "Dy", "share": 0.2, "nitrogen": 0}, "what": "one cell of amorphous La₀.₈Dy₀.₂O₁.₅", "formula": "Dy7La29O54", "method": "Quenched from the melt with the learned potential PET-MAD, which also gave the vibrations, and relaxed with its cell in r²SCAN (our DFT code). The gap with vibrations is from one snapshot, so its difference from the gap at rest is noisy. A gap is at Γ. It passes over one filled level for every 20 anions, and up to as many empty ones that are spread over fewer than ten atoms. The optical permittivity is from r²SCAN in VASP.", "check_against_measurements": {"summary": "Barriers for holes were compared with 18 photoemission values from three groups, mostly of simple oxides on GaN. A change of insulator within one group's values was 0.63 eV off, against 1.03 eV for predicting no change, but among the metal oxides alone it was hardly better than predicting no change. Barriers for electrons failed the same check (1.6 eV off, no better than no change), and oxynitrides, the interface's own dipole and the other properties are unchecked.", "properties": {"barrier for holes": {"bar": "missed, with an error in a change of 0.63 eV, where 0.5 was allowed and predicting no change gives 1.03", "least_change_taken_as_resolved": "0.65 eV"}}, "failed": {"barrier for electrons": "an error in a change of 1.63 eV, against a bar of 0.50 and 1.60 for predicting no change"}}, "known_limit": "Against 12 measured cases on GaN and SiC, ten of this method's conduction edges were within about 0.8 eV, as often high as low. MgO's was about 3 eV too low, and that of an oxide of Al and Ti 1.5 eV too high. So a change in the barrier for electrons between insulators was no better than predicting none. Where our DFT code holds a lanthanide's 4f shell in the core, it uses pslibrary's PAW files with an added f projector. That projector was set by agreement with VASP, so a repeat in VASP isn't wholly independent.", "caveats": ["The learned potential treated Dy as Y. DFT has Dy with its 4f shell in the core, so the edges leave out any 4f levels.", "By our own rule, a cell is partly crystallised if its cations' strongest Bragg peak is over half a perfect crystal's. Glassy ones have 0.15 to 0.4 of it, and some lie between.", "The hybrid's gaps of these glasses can miss those of real films by about 2 eV either way. Silica's is 9.9 eV against a measured 8.9 (Afanas'ev and Stesmans, 2000), and MgO's barriers on GaN are 2.3 eV for holes and 0.1 for electrons, against a measured 1.2 and 2.8 (Supardan and colleagues, 2019)."], "quench_ps": 13.8, "partly_crystallised": true, "density_g_cm3": 6.667, "optical_permittivity_zz": 4.3, "gap_ev": {"r2scan": 3.544, "hse06": 4.515, "dielectric_dependent_pbe0": 5.102, "dielectric_dependent_pbe0_with_vibrations": 5.007}, "cations": {"Dy": {"anions_around": 5.571, "median_bond_angstrom": 2.263}, "La": {"anions_around": 6.621, "median_bond_angstrom": 2.472}}, "largest_force_left_ev_angstrom": 0.68, "structure_from_learned_potential": {"lattice_angstrom": [[11.552, 0.0, 0.0], [0.0, 11.552, 0.0], [0.0, 0.0, 11.552]], "sites_fractional": [["O", 0.3127, 0.2138, 0.4063], ["Dy", 0.6207, 0.1636, 0.6037], ["O", 0.9575, 0.1584, 0.6674], ["O", 0.016, 0.1845, 0.9308], ["La", 0.3512, 0.0171, 0.4383], ["La", 0.46, 0.8349, 0.1996], ["O", 0.5622, 0.663, 0.1419], ["O", 0.8155, 0.406, 0.9692], ["La", 0.8376, 0.3242, 0.7835], ["La", 0.9651, 0.568, 0.9153], ["La", 0.6612, 0.6544, 0.3468], ["La", 0.1707, 0.8495, 0.9716], ["O", 0.3108, 0.7423, 0.095], ["O", 0.8486, 0.6337, 0.4225], ["La", 0.7253, 0.8943, 0.5407], ["La", 0.6098, 0.9985, 0.8877], ["O", 0.3298, 0.5054, 0.9223], ["Dy", 0.0382, 0.1108, 0.1031], ["O", 0.3228, 0.9422, 0.6303], ["O", 0.3156, 0.4427, 0.2684], ["O", 0.6695, 0.0168, 0.0882], ["O", 0.2988, 0.7374, 0.8127], ["Dy", 0.969, 0.0575, 0.5041], ["O", 0.3933, 0.9924, 0.9563], ["O", 0.0429, 0.4189, 0.7654], ["La", 0.8566, 0.3055, 0.3562], ["Dy", 0.6825, 0.5236, 0.0606], ["O", 0.4574, 0.1773, 0.698], ["O", 0.1253, 0.9479, 0.454], ["La", 0.4345, 0.784, 0.6532], ["O", 0.5425, 0.8061, 0.825], ["La", 0.345, 0.1259, 0.1035], ["La", 0.7469, 0.2307, 0.0672], ["O", 0.0048, 0.4191, 0.2873], ["La", 0.1366, 0.8448, 0.2793], ["O", 0.9201, 0.9033, 0.6167], ["O", 0.7269, 0.487, 0.2484], ["La", 0.6167, 0.4867, 0.6049], ["O", 0.0899, 0.4504, 0.0077], ["O", 0.0511, 0.6676, 0.7351], ["O", 0.6488, 0.329, 0.7216], ["O", 0.6543, 0.8488, 0.3165], ["La", 0.9427, 0.5683, 0.5828], ["La", 0.6508, 0.0543, 0.3003], ["O", 0.0408, 0.2188, 0.4314], ["O", 0.43, 0.481, 0.6834], ["O", 0.7756, 0.877, 0.8932], ["O", 0.1784, 0.2327, 0.1487], ["O", 0.3487, 0.8088, 0.3595], ["La", 0.4402, 0.6799, 0.9467], ["O", 0.7592, 0.1526, 0.8813], ["La", 0.23, 0.5565, 0.7384], ["La", 0.8238, 0.8612, 0.0936], ["O", 0.1418, 0.6425, 0.2914], ["O", 0.8206, 0.6574, 0.0407], ["O", 0.5083, 0.5458, 0.4193], ["O", 0.2662, 0.6859, 0.5857], ["O", 0.0776, 0.6846, 0.0367], ["O", 0.8075, 0.5455, 0.7239], ["Dy", 0.148, 0.3096, 0.9016], ["La", 0.2223, 0.5493, 0.1089], ["O", 0.9816, 0.9489, 0.0111], ["O", 0.8864, 0.1616, 0.1993], ["La", 0.9205, 0.0204, 0.8179], ["La", 0.9429, 0.602, 0.2387], ["Dy", 0.0657, 0.3043, 0.6052], ["La", 0.1286, 0.8391, 0.6395], ["O", 0.5603, 0.3179, 0.492], ["La", 0.3044, 0.0783, 0.7865], ["O", 0.9466, 0.8091, 0.2467], ["O", 0.6802, 0.003, 0.6938], ["O", 0.5959, 0.5627, 0.8892], ["La", 0.3008, 0.5968, 0.4104], ["O", 0.1915, 0.4372, 0.5228], ["O", 0.8867, 0.3816, 0.5552], ["La", 0.3625, 0.315, 0.5725], ["O", 0.1266, 0.9571, 0.7988], ["O", 0.549, 0.0238, 0.4862], ["O", 0.3281, 0.2382, 0.9315], ["O", 0.6337, 0.7159, 0.6028], ["Dy", 0.1695, 0.3167, 0.3188], ["O", 0.666, 0.247, 0.2631], ["La", 0.5247, 0.3796, 0.2898], ["O", 0.2174, 0.2533, 0.7122], ["O", 0.7875, 0.0898, 0.4595], ["La", 0.7167, 0.7082, 0.8048], ["O", 0.5663, 0.3588, 0.0606], ["O", 0.4481, 0.0306, 0.253], ["La", 0.4809, 0.3678, 0.8723], ["O", 0.193, 0.9849, 0.1349]]}, "structure_after_r2scan": {"lattice_angstrom": [[11.262, -0.016, 0.362], [-0.016, 11.943, -0.325], [0.362, -0.325, 11.186]], "sites_fractional": [["O", 0.3521, 0.2538, 0.3318], ["Dy", 0.6415, 0.1222, 0.6337], ["O", 0.9984, 0.1678, 0.7012], ["O", 0.9683, 0.1985, 0.9942], ["La", 0.2969, 0.0632, 0.4506], ["La", 0.4714, 0.833, 0.2334], ["O", 0.5632, 0.6608, 0.1387], ["O", 0.8344, 0.4277, 0.9424], ["La", 0.8505, 0.324, 0.7539], ["La", 0.977, 0.5744, 0.8852], ["La", 0.6583, 0.623, 0.3449], ["La", 0.1738, 0.8712, 0.9936], ["O", 0.3098, 0.7676, 0.1084], ["O", 0.7875, 0.5151, 0.4529], ["La", 0.7727, 0.8708, 0.4828], ["La", 0.5905, 0.0216, 0.9385], ["O", 0.3342, 0.5186, 0.9287], ["Dy", 0.0055, 0.1152, 0.1594], ["O", 0.3228, 0.9505, 0.6194], ["O", 0.2973, 0.4629, 0.2389], ["O", 0.6411, 0.9363, 0.1412], ["O", 0.2709, 0.7406, 0.8422], ["Dy", 0.9802, 0.0657, 0.5371], ["O", 0.3675, 0.9978, 0.9691], ["O", 0.0898, 0.4024, 0.7955], ["La", 0.8149, 0.3134, 0.4059], ["Dy", 0.6835, 0.5484, 0.0116], ["O", 0.5076, 0.1479, 0.7882], ["O", 0.1109, 0.9383, 0.4687], ["La", 0.4853, 0.8263, 0.6045], ["O", 0.5496, 0.8351, 0.8234], ["La", 0.3288, 0.1256, 0.1317], ["La", 0.7597, 0.2736, 0.0559], ["O", 0.9858, 0.4065, 0.3229], ["La", 0.1324, 0.8265, 0.2926], ["O", 0.9235, 0.9097, 0.6488], ["O", 0.7411, 0.4891, 0.1906], ["La", 0.6469, 0.5195, 0.6407], ["O", 0.0634, 0.4782, 0.056], ["O", 0.0706, 0.6501, 0.7004], ["O", 0.684, 0.3128, 0.6206], ["O", 0.5792, 0.8196, 0.4117], ["La", 0.9776, 0.5387, 0.5396], ["La", 0.6163, 0.098, 0.2911], ["O", 0.1085, 0.1864, 0.4448], ["O", 0.4412, 0.4394, 0.6841], ["O", 0.7721, 0.9189, 0.9098], ["O", 0.1489, 0.2412, 0.1546], ["O", 0.3072, 0.7881, 0.3668], ["La", 0.4472, 0.7098, 0.9339], ["O", 0.7519, 0.1678, 0.8634], ["La", 0.2631, 0.5569, 0.7351], ["La", 0.8219, 0.8382, 0.0974], ["O", 0.0993, 0.6357, 0.3438], ["O", 0.8138, 0.6835, 0.9616], ["O", 0.496, 0.5081, 0.4033], ["O", 0.3351, 0.6816, 0.5992], ["O", 0.0556, 0.7149, 0.0776], ["O", 0.8414, 0.5343, 0.7163], ["Dy", 0.1132, 0.3171, 0.9741], ["La", 0.2275, 0.5838, 0.1028], ["O", 0.9718, 0.9633, 0.0486], ["O", 0.8269, 0.1764, 0.2245], ["La", 0.9295, 0.0368, 0.8519], ["La", 0.9396, 0.5597, 0.2225], ["Dy", 0.1271, 0.2963, 0.6223], ["La", 0.1471, 0.8325, 0.6533], ["O", 0.6155, 0.2943, 0.3445], ["La", 0.3106, 0.0831, 0.7872], ["O", 0.8351, 0.7494, 0.2971], ["O", 0.6546, 0.9429, 0.6396], ["O", 0.6028, 0.5952, 0.8413], ["La", 0.3022, 0.5975, 0.4154], ["O", 0.1936, 0.4442, 0.5174], ["O", 0.9479, 0.353, 0.5683], ["La", 0.4553, 0.3126, 0.5121], ["O", 0.1313, 0.9615, 0.8163], ["O", 0.5186, 0.1224, 0.4961], ["O", 0.2906, 0.2457, 0.9303], ["O", 0.678, 0.7066, 0.5862], ["Dy", 0.1692, 0.3346, 0.3271], ["O", 0.5574, 0.1743, 0.1091], ["La", 0.495, 0.3841, 0.2197], ["O", 0.2955, 0.2067, 0.6192], ["O", 0.7987, 0.0794, 0.478], ["La", 0.7446, 0.7705, 0.7787], ["O", 0.5777, 0.3919, 0.0176], ["O", 0.4183, 0.0202, 0.2771], ["La", 0.4568, 0.3482, 0.865], ["O", 0.1667, 0.9988, 0.1858]]}, "run_times": ["r²SCAN and HSE06 on the channel's crystal in our DFT code (4 atoms): 11 s on 16 vCPUs (Intel Xeon).", "melt, quench and vibrations of the glass with PET-MAD, 6 runs (90 atoms): 1,246 to 1,771 s each on 4 vCPUs (AMD EPYC).", "r²SCAN relaxation of the glass in our DFT code, 6 runs (90 atoms): 284 to 1,079 s each on 16 vCPUs (Intel Xeon).", "levels of the glass in our DFT code, once with HSE06 and twice with dielectric-dependent PBE0, 6 runs (90 atoms): 351 to 621 s each on 16 vCPUs (Intel Xeon).", "melt and quench of the insulator on the channel with PET-MAD, 10 runs (277 atoms): 611 to 4,599 s each on 16 vCPUs (AMD EPYC, Intel Xeon).", "r²SCAN relaxation of the stack in our DFT code, 10 runs (367 atoms): 597 to 1,580 s each on 16 vCPUs (Intel Xeon)."]}